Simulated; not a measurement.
{"formula": "SrBi4Ti4O15", "space_group": "Cmc2_1", "property": "effective masses", "method": {"name": "r²SCAN without spin–orbit coupling or phonons, as the bare bands' conductivity masses, averaged over each edge's carriers at 300 K", "program": "The DFT code and BoltzTraP2 26.3.1"}, "notes": ["A carrier's mass is the harmonic mean over directions.", "The distance to the next band is the least at one k-point, among the states within 0.1 eV of the edge.", "Spin–orbit coupling on its heavy atoms can change the masses markedly.", "Values are capped at 50 mₑ. A heavier mass is only rough, and the interpolation's noise can make it far too light.", "Coordinates of k are in the reciprocal axes of the conventional cell.", "The remaining notes are on the crystal's structure and ground state.", "With spin–orbit coupling a gap in r²SCAN is usually too narrow, so it needn't be nearer the real one than the gap without."], "caution": "Some of these results are doubtful; see the notes after them.", "values": {"electron_mass_mₑ": 1.9, "electron_masses_by_direction_mₑ": {"along c": 1.1, "along b": 1.4, "along a": "over 50"}, "electron_density_of_states_mass_mₑ": 2.7, "effective_density_of_conduction_states_at_300_K_per_cm3": 1.1e+20, "conduction_bottom_at": "Γ", "distance_to_the_next_conduction_band_eV": 0.0, "hole_mass_mₑ": 7.8, "hole_masses_by_direction_mₑ": {"along b": 3.9, "along c": 8.3, "along a": "over 50"}, "hole_density_of_states_mass_mₑ": 8.0, "effective_density_of_valence_states_at_300_K_per_cm3": 5.6e+20, "valence_top_at": "near k = (0, 0.2, 0)", "distance_to_the_next_valence_band_eV": 0.0}, "structure": {"cell": {"a": 40.734, "b": 5.464, "c": 5.511}, "sites": [["Sr", "4a", 0, 0.2446, -0.0098], ["Bi", "8b", 0.1019, 0.2465, 0.0404], ["Bi", "8b", 0.2189, 0.2747, 0.0687], ["Ti", "8b", 0.0478, 0.2504, 0.4886], ["Ti", "8b", 0.1509, 0.2495, 0.4901], ["O", "4a", 0, 0.2964, 0.458], ["O", "8b", 0.0428, 0.0215, 0.728], ["O", "8b", 0.0531, 0.4721, 0.1809], ["O", "8b", 0.0955, 0.1912, 0.441], ["O", "8b", 0.1371, 0.4832, 0.7332], ["O", "8b", 0.1473, 0.0363, 0.1839], ["O", "8b", 0.1934, 0.3081, 0.4766], ["O", "8b", 0.2499, 0.013, 0.2857]], "relaxed_in": "r²SCAN", "starting_structure": "a calculated one from the Materials Project"}, "ground_state": {"method": "r²SCAN", "program": "dft", "energy_above_hull_meV_per_atom": 3, "magnetic_order": "none"}, "notes_on_the_results": {"notes": ["Electrons, whose edge lies at Γ: 1.13 mₑ along c, 1.39 along b and 1100 along a, with a harmonic mean of 1.87. Their density-of-states mass, with all bands and valleys, is 2.66 mₑ. At the edge's own wavevector, the next band lies 0.01 eV higher. Among the states within 0.1 eV of the edge, that vertical distance falls to zero.", "Holes, whose edge lies at a point near k = (0, 0.2, 0): 3.92 mₑ along b, 8.28 along c and 150 along a, with a harmonic mean of 7.84. Their density-of-states mass, with all bands and valleys, is 7.96 mₑ. At the edge's own wavevector, the next band lies 0.06 eV lower. Among the states within 0.1 eV of the edge, that vertical distance falls to zero.", "HSE06 puts the valence top near k = (1, 0.2, 0), so the holes' masses may differ from these.", "With spin–orbit coupling the conduction bottom is at a point near k = (0.87, 0.04, 0), so the electrons' masses may differ from these.", "The remaining notes are on the crystal's structure and ground state.", "The ground state's band edges weren't searched for again with spin–orbit coupling, so its gap with that may be too wide.", "Without spin–orbit coupling, a wide gap in r²SCAN of an oxide of Bi is typically within about 10% of the measured edge of absorption."], "on_the_method": {"known_error": "We have no test on bands as narrow as its holes', whose masses depend strongly on the functional, and whose real carriers often hop as small polarons."}}, "run_times": {"this_property": ["r²SCAN single point with band energies, 5 runs (48 atoms, 20 k-points): from 30 s (bands at 33 k-points) to 12 min (bands at 320 k-points) on 16 vCPUs, summing to 27 min.", "r²SCAN single point with band energies (48 atoms, 20 k-points, bands at 1 k-point): 79 s on 4 vCPUs (Intel Xeon).", "BoltzTraP2, band interpolation and Boltzmann transport (48 atoms, 15 bands, 320 irreducible k-points): 4 s on 4 vCPUs (Intel Xeon).", "Together these used 7.4 vCPU-hours."]}}